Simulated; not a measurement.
{"formula": "Au5InTe", "space_group": "P4/mmm", "property": "plasma frequency and Fermi velocity", "method": {"name": "r²SCAN", "program": "The DFT code and BoltzTraP2 26.3.1", "known_error": "In our tests on 28 metals, its plasma frequencies missed the measured ones by 13% in the median and were mostly too high, most of all in the magnets Fe and FeSn, at 1.7 and 2.6 times the measured."}, "notes": ["BoltzTraP2 interpolated the bands from 16368 irreducible k-points. The sums over the Fermi surface are at 300 K, without spin–orbit coupling. The plasma frequency is Drude's, unscreened. All electrons are taken to have one mean free path λ, which isn't calculated. Correlations that make electrons heavier are left out."], "values": {"plasma_frequency_eV": 5.72, "rms_fermi_velocity_1e5_m_per_s": 8.47, "resistivity_times_mean_free_path_1e-16_ohm_m2": 14.0, "lowest_plasma_frequency_eV": 5.68, "highest_plasma_frequency_eV": 5.8, "resistivity_times_mean_free_path_along_best_axis_1e-16_ohm_m2": 13.5, "resistivity_times_mean_free_path_along_worst_axis_1e-16_ohm_m2": 14.3}, "structure": {"cell": {"a": 4.155, "c": 8.387}, "sites": [["Au", "1a", 0, 0, 0], ["Au", "4i", 0, 0.5, 0.2492], ["In", "1c", 0.5, 0.5, 0], ["Te", "1b", 0, 0, 0.5]], "relaxed_in": "r²SCAN", "starting_structure": "a calculated one from the Alexandria database"}, "ground_state": {"method": "r²SCAN", "program": "dft", "energy_above_hull_meV_per_atom": 132, "magnetic_order": "none"}, "notes_on_the_results": {"notes": ["The plasma frequency is 5.68 eV in the ab plane and 5.80 along c, with a root mean square of 5.72. On their own k-mesh, these sums have 0.36 states per eV and atom at the Fermi level.", "The resistivity times λ is 14.3 × 10⁻¹⁶ Ω m² in the ab plane and 13.5 along c, with a harmonic mean of 14.0."]}, "run_times": {"this_property": ["r²SCAN single point with band energies, 2 runs (7 atoms, 294 k-points): 22 s (bands at 60 k-points) and 25 s (bands at 147 k-points) on 4 vCPUs (Intel Xeon).", "r²SCAN single point with band energies, 28 runs (7 atoms, 294 k-points): from 9 s (bands at 320 k-points) to 42 s (bands at 1,259 k-points) on 16 vCPUs, summing to 8.7 min.", "BoltzTraP2, band interpolation and Boltzmann transport, 5 runs (7 atoms, 5 bands): from 12 s (147 irreducible k-points) to 41 s (2,176 irreducible k-points) on 4 vCPUs (AMD EPYC), summing to 1.7 min.", "BoltzTraP2, band interpolation and Boltzmann transport, 2 runs (7 atoms, 5 bands): 4.5 min (6,072 irreducible k-points) and 19 min (16,368 irreducible k-points) on 32 vCPUs (AMD EPYC).", "Together these used 15 vCPU-hours."]}}